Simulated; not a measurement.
{"material": "amorphous SiO₂/largely crystalline HfO₂ with an oxide layer of 75% Ti and 25% Yb", "family": "dipole layers between amorphous silica and largely crystalline hafnia", "design": {"dopant": "Ti", "codopant": "Yb", "share": 25}, "added_cations_1e14_per_cm2": {"Ti": 5.44, "Yb": 1.81}, "method": "Learned potentials made this structure. NEP89 quenched the two films, and PET-MAD relaxed them, and then, with every mass set to 25 u, melted the middle of the stack at 5000 K, held it at 3200 K for 4.5 ps, cooled it to 1400 K in 9 ps and then to 100 K, and relaxed it. r²SCAN in VASP at 420 eV (PAW, Γ point, dipole correction) then relaxed it for up to 12 steps, towards 0.12 eV/Å. Atoms tagged 0 stayed where the potentials put them, and those tagged 2 moved as one body. A threshold shift is the vacuum step of a blank, which is the same stack with a layer of HfO₂, less this stack's. The learned potential is poor for open 4f shells, so it melted Lu in place of Yb, and only the DFT relaxation tells the two apart. There Yb is trivalent, with its 4f electrons held in the core, so their levels are left out of the gap. Our DFT code has no PAW file of Eu, Gd or Yb with 4f in the core, so VASP calculated these cells. The undoped ones are our DFT code's.", "check_against_measurements": "This method missed its check: for six elements, differences between mean shifts were 0.32 V off, where 0.25 was allowed and predicting no change gives 0.44. That supports a large change's direction, and not its size. The other quantities are unchecked. Measured with Ti alone, in other stacks: about +0.25 V for 1 nm of its oxide (Maeng et al., Applied Physics Letters 96, 082905, 2010). No measured shift was compared for Yb.", "limits": "There is no silicon channel, gate metal or fixed charge, and the layer was put at the interface by hand. The potentials have no explicit long-range electrostatics. PET-MAD's energies favour large dipoles more than r²SCAN's do, so it probably exaggerates differences between layers. The slab's free faces can set its gap. The melt's height is fixed by an assumed volume for each oxide, which the added thickness mostly repeats.", "note": "This is one small glass. Its step scatters from glass to glass by 0.6 to 1.2 V, depending on the layer, so only the mean of many is a prediction. A state's shares are of its weight inside VASP's PAW spheres, and another division would give other shares.", "zero_of_the_shifts": "The blank only adds HfO₂ to HfO₂, which should shift nothing, yet its vacuum step lies 0.26 ± 0.05 V from that of the stack with no layer, for an unknown cause. So the zero of these shifts is unsure by about that much, and those from the blank were mostly more negative than the measured ones. This layer's mean shift is negative from the blank and positive from the stack with no layer, so the calculation doesn't show which way it moves a threshold.", "threshold_shift_of_all_cells_V": {"mean": -0.087, "standard_error": 0.07, "cells": 126, "mean_from_the_stack_with_no_layer": 0.182}, "r2SCAN": {"vacuum_step_hafnia_less_silica_eV": -1.554, "slab_gap_eV": 3.443, "highest_filled_state_shares": {"O": 0.95, "Si": 0.0, "Hf": 0.03, "Ti": 0.02, "Yb": 0.0}, "lowest_empty_state_shares": {"O": 0.08, "Si": 0.0, "Hf": 0.06, "Ti": 0.86, "Yb": 0.01}, "threshold_shift_V": -0.03, "largest_force_left_eV_per_angstrom": 0.063, "dopants": {"Ti": {"effective_coordination_number": 4.2, "oxygen_bond_angstrom": 1.862, "share_of_its_oxygens_on_Si": 0.42, "share_of_its_oxygens_on_Hf": 0.46}, "Yb": {"effective_coordination_number": 4.28, "oxygen_bond_angstrom": 2.159, "share_of_its_oxygens_on_Si": 0.44, "share_of_its_oxygens_on_Hf": 0.56}}, "Si_O_Si_bridges": 39, "oxygens_on_one_Si": 18, "O_O_bonds": 0}, "structure_from_the_learned_potentials": {"cell_angstrom": [10.5, 10.5, 29.0], "elements": "O O Si O O O O Si O O O Si O O O Si O Si Si O O O O O O O Si O Si Si O O O Si O O Si O Si O Si O O O O Si O O Si O Si O O O O Si O O Si O O Si Si O O Si Si O Si Si O O O Hf O Hf O Hf Hf Hf Hf Hf O O O O O Hf O O O O O O O Hf O Hf O Hf O Hf O O Hf O Hf O Hf O O O Hf O O O O Hf O O O O O Hf O Hf Hf O O O Hf O Hf O O O O Hf O Hf O O O O O O O O O O O Ti Ti O O O O Ti Ti O Yb O O O Ti Yb Ti", "tags": "01110110011110011111010011011001010100000110011000001100011110110000110111122212122222121112121122212221112212111122212212121121121111112222212111111111111111111111111", "positions_angstrom": [[8.967, 6.445, 8.204], [4.912, 8.871, 14.619], [8.489, 6.806, 14.065], [4.848, 6.879, 9.699], [9.405, 0.626, 8.091], [5.942, 6.819, 12.084], [9.226, 5.061, 10.335], [9.169, 3.607, 6.336], [5.308, 5.463, 5.377], [5.675, 3.199, 13.37], [9.462, 0.989, 10.608], [8.029, 5.835, 11.168], [4.016, 8.318, 11.83], [7.286, 8.563, 7.968], [1.901, 3.538, 7.618], [9.303, 1.657, 12.067], [0.664, 10.421, 15.094], [2.067, 4.342, 9.01], [8.772, 0.106, 9.48], [2.905, 9.583, 9.795], [4.008, 9.13, 7.457], [3.674, 4.669, 9.125], [6.119, 5.39, 7.809], [0.86, 5.498, 8.878], [10.126, 0.676, 13.067], [7.76, 2.017, 12.404], [3.455, 10.267, 8.453], [7.062, 4.545, 11.487], [3.465, 9.733, 11.298], [6.698, 5.622, 6.258], [3.082, 10.198, 5.295], [10.019, 3.094, 12.114], [2.336, 0.606, 7.629], [7.121, 1.027, 16.189], [7.866, 4.524, 5.91], [6.968, 7.343, 14.323], [9.377, 0.523, 6.464], [7.292, 7.122, 5.902], [1.704, 3.716, 6.015], [3.676, 7.601, 5.162], [1.979, 0.696, 6.034], [8.494, 0.304, 15.758], [4.992, 10.469, 11.36], [3.804, 6.419, 7.342], [4.608, 0.813, 8.975], [2.545, 6.188, 13.131], [5.817, 2.394, 10.756], [8.884, 2.026, 6.011], [8.414, 7.812, 8.879], [9.402, 3.874, 7.921], [4.685, 5.792, 8.533], [0.396, 0.261, 5.886], [1.76, 3.485, 10.334], [9.482, 8.024, 14.52], [2.661, 4.949, 5.452], [9.754, 5.168, 8.826], [0.123, 4.007, 5.653], [4.2, 10.014, 16.939], [6.588, 3.097, 12.028], [3.352, 5.925, 11.73], [7.666, 7.113, 10.185], [7.172, 8.71, 6.334], [4.502, 10.262, 15.408], [3.538, 6.129, 14.424], [8.358, 9.813, 5.965], [4.127, 9.036, 5.841], [3.829, 6.07, 5.759], [2.122, 2.226, 5.458], [4.585, 6.869, 11.284], [5.701, 0.904, 10.168], [5.762, 9.239, 5.668], [9.264, 9.038, 9.506], [4.207, 6.725, 19.27], [5.308, 6.922, 15.497], [5.733, 4.974, 15.575], [3.904, 9.443, 22.304], [0.402, 5.562, 23.784], [2.151, 1.607, 23.407], [2.305, 0.615, 19.668], [7.4, 4.199, 22.314], [5.594, 5.369, 19.688], [2.152, 6.859, 23.412], [9.142, 5.61, 21.832], [7.404, 8.007, 23.838], [9.14, 0.359, 21.82], [0.402, 8.005, 23.834], [3.792, 9.734, 20.163], [0.402, 4.196, 22.309], [10.444, 2.772, 15.748], [6.734, 0.888, 17.769], [1.964, 2.329, 13.171], [5.655, 8.329, 22.023], [7.275, 1.651, 20.03], [2.151, 5.608, 21.828], [7.502, 9.584, 20.182], [7.526, 8.215, 18.451], [7.399, 2.754, 23.836], [7.401, 9.445, 22.304], [9.148, 3.083, 22.02], [9.082, 5.539, 19.688], [9.151, 8.329, 22.02], [0.401, 9.444, 22.305], [7.396, 0.312, 23.778], [0.433, 4.775, 20.103], [3.692, 8.533, 18.311], [0.382, 10.077, 20.136], [9.148, 1.608, 23.406], [5.65, 3.082, 22.022], [5.697, 0.327, 19.639], [5.653, 5.611, 21.83], [6.557, 7.348, 16.98], [8.796, 4.511, 17.931], [9.846, 4.522, 16.162], [0.62, 8.325, 16.711], [3.903, 0.309, 23.777], [2.153, 3.08, 22.017], [0.402, 2.752, 23.829], [8.997, 0.425, 19.723], [5.649, 0.36, 21.818], [3.902, 8.004, 23.834], [7.478, 4.249, 20.16], [2.152, 8.33, 22.02], [7.212, 6.681, 19.666], [5.653, 6.858, 23.416], [0.916, 5.628, 16.113], [1.812, 7.222, 15.55], [5.65, 1.605, 23.407], [9.533, 7.238, 18.796], [3.872, 4.362, 20.282], [0.394, 0.312, 23.776], [7.464, 2.923, 18.448], [5.61, 3.837, 18.336], [2.318, 5.591, 19.632], [7.218, 2.688, 16.151], [1.777, 7.45, 19.086], [4.145, 1.632, 19.324], [7.399, 5.562, 23.794], [9.151, 6.86, 23.416], [3.899, 2.752, 23.836], [3.902, 4.196, 22.311], [2.149, 0.357, 21.824], [7.954, 9.776, 13.157], [3.902, 5.562, 23.786], [2.682, 4.55, 17.989], [8.678, 6.486, 12.492], [7.142, 0.29, 9.707], [5.665, 9.027, 18.715], [1.895, 1.979, 18.206], [1.963, 9.83, 18.21], [1.401, 5.044, 13.05], [5.864, 0.716, 15.206], [3.587, 3.015, 17.971], [1.236, 3.543, 12.092], [3.296, 0.449, 14.609], [9.333, 1.871, 18.387], [9.193, 9.622, 18.163], [2.281, 10.259, 12.192], [0.394, 8.567, 18.419], [5.576, 3.304, 15.217], [3.544, 7.426, 16.614], [6.161, 8.784, 12.868], [8.724, 5.433, 14.867], [4.144, 2.764, 16.268], [1.71, 7.52, 13.568], [9.305, 9.869, 14.286], [0.282, 1.125, 16.859], [1.717, 0.628, 13.708]]}, "structure_after_r2SCAN": {"cell_angstrom": [10.5, 10.5, 29.0], "elements": "O O Si O O O O Si O O O Si O O O Si O Si Si O O O O O O O Si O Si Si O O O Si O O Si O Si O Si O O O O Si O O Si O Si O O O O Si O O Si O O Si Si O O Si Si O Si Si O O O Hf O Hf O Hf Hf Hf Hf Hf O O O O O Hf O O O O O O O Hf O Hf O Hf O Hf O O Hf O Hf O Hf O O O Hf O O O O Hf O O O O O Hf O Hf Hf O O O Hf O Hf O O O O Hf O Hf O O O O O O O O O O O Ti Ti O O O O Ti Ti O Yb O O O Ti Yb Ti", "tags": "01110110011110011111010011011001010100000110011000001100011110110000110111122212122222121112121122212221112212111122212212121121121111112222212111111111111111111111111", "positions_angstrom": [[8.967, 6.445, 8.204], [5.079, 8.775, 14.747], [8.668, 6.75, 14.097], [4.891, 6.825, 9.736], [9.405, 0.626, 8.091], [6.118, 6.791, 12.073], [9.208, 5.038, 10.329], [9.169, 3.607, 6.336], [5.308, 5.463, 5.377], [5.845, 3.146, 13.514], [9.526, 0.941, 10.648], [8.039, 5.83, 11.208], [4.135, 8.244, 11.847], [7.286, 8.563, 7.968], [1.901, 3.538, 7.618], [9.424, 1.611, 12.116], [0.776, 10.387, 15.196], [2.062, 4.337, 9.015], [8.8, 0.112, 9.494], [2.941, 9.572, 9.82], [4.008, 9.13, 7.457], [3.666, 4.676, 9.117], [6.119, 5.39, 7.809], [0.86, 5.498, 8.878], [10.237, 0.618, 13.124], [7.888, 2.005, 12.449], [3.455, 10.267, 8.453], [7.109, 4.507, 11.565], [3.536, 9.644, 11.32], [6.698, 5.622, 6.258], [3.082, 10.198, 5.295], [10.179, 3.037, 12.185], [2.336, 0.606, 7.629], [7.296, 0.946, 16.354], [7.866, 4.524, 5.91], [7.122, 7.239, 14.363], [9.377, 0.523, 6.464], [7.292, 7.122, 5.902], [1.704, 3.716, 6.015], [3.676, 7.601, 5.162], [1.979, 0.696, 6.034], [8.663, 0.214, 15.926], [5.03, 10.422, 11.357], [3.804, 6.419, 7.342], [4.608, 0.813, 8.975], [2.799, 6.032, 13.324], [5.847, 2.347, 10.871], [8.884, 2.026, 6.011], [8.414, 7.812, 8.879], [9.402, 3.874, 7.921], [4.685, 5.792, 8.533], [0.396, 0.261, 5.886], [1.796, 3.483, 10.352], [9.63, 8.001, 14.532], [2.661, 4.949, 5.452], [9.754, 5.168, 8.826], [0.123, 4.007, 5.653], [4.444, 9.859, 17.093], [6.681, 3.05, 12.11], [3.564, 5.818, 11.889], [7.713, 7.117, 10.209], [7.172, 8.71, 6.334], [4.676, 10.16, 15.553], [3.843, 5.986, 14.588], [8.358, 9.813, 5.965], [4.127, 9.036, 5.841], [3.829, 6.07, 5.759], [2.122, 2.226, 5.458], [4.721, 6.799, 11.333], [5.712, 0.893, 10.182], [5.762, 9.239, 5.668], [9.271, 9.038, 9.496], [4.507, 6.618, 19.464], [5.6, 6.851, 15.666], [6.04, 4.92, 15.786], [4.214, 9.382, 22.477], [0.712, 5.501, 23.956], [2.461, 1.546, 23.58], [2.6, 0.503, 19.843], [7.709, 4.138, 22.487], [5.894, 5.271, 19.876], [2.462, 6.798, 23.585], [9.452, 5.548, 22.005], [7.714, 7.946, 24.011], [9.45, 0.298, 21.993], [0.712, 7.944, 24.007], [4.094, 9.646, 20.345], [0.711, 4.135, 22.482], [10.632, 2.695, 15.911], [6.953, 0.822, 17.949], [2.156, 2.177, 13.15], [5.964, 8.268, 22.196], [7.57, 1.553, 20.192], [2.46, 5.547, 22.001], [7.814, 9.499, 20.356], [7.83, 8.137, 18.61], [7.709, 2.693, 24.009], [7.711, 9.384, 22.477], [9.458, 3.022, 22.193], [9.384, 5.448, 19.839], [9.461, 8.268, 22.193], [0.71, 9.383, 22.478], [7.706, 0.251, 23.951], [0.729, 4.696, 20.298], [4.001, 8.416, 18.498], [0.682, 9.993, 20.328], [9.457, 1.547, 23.579], [5.96, 3.021, 22.195], [5.994, 0.237, 19.809], [5.963, 5.55, 22.003], [6.904, 7.368, 17.071], [9.081, 4.425, 18.084], [10.039, 4.457, 16.268], [0.955, 8.197, 16.841], [4.213, 0.248, 23.95], [2.463, 3.018, 22.19], [0.712, 2.691, 24.002], [9.295, 0.338, 19.902], [5.959, 0.298, 21.991], [4.212, 7.943, 24.007], [7.794, 4.16, 20.339], [2.462, 8.268, 22.193], [7.504, 6.567, 19.761], [5.963, 6.797, 23.589], [1.153, 5.48, 16.343], [2.146, 7.018, 15.777], [5.959, 1.544, 23.58], [9.827, 7.157, 18.982], [4.176, 4.278, 20.472], [0.703, 0.25, 23.95], [7.752, 2.839, 18.624], [5.911, 3.751, 18.538], [2.62, 5.504, 19.83], [7.438, 2.604, 16.307], [2.084, 7.334, 19.247], [4.43, 1.518, 19.496], [7.708, 5.501, 23.967], [9.46, 6.798, 23.589], [4.208, 2.69, 24.009], [4.212, 4.135, 22.484], [2.458, 0.296, 21.997], [8.007, 9.787, 13.306], [4.211, 5.5, 23.959], [2.955, 4.449, 18.204], [8.791, 6.433, 12.515], [7.169, 0.316, 9.716], [5.966, 8.93, 18.912], [2.174, 1.849, 18.382], [2.274, 9.704, 18.412], [1.664, 4.879, 13.254], [6.027, 0.631, 15.387], [3.856, 2.906, 18.164], [1.41, 3.468, 12.156], [3.45, 0.355, 14.776], [9.596, 1.777, 18.563], [9.514, 9.555, 18.328], [2.386, 10.087, 12.312], [0.707, 8.474, 18.561], [5.814, 3.254, 15.369], [3.871, 7.259, 16.835], [6.276, 8.721, 12.959], [8.993, 5.415, 14.941], [4.4, 2.698, 16.443], [1.963, 7.35, 13.818], [9.426, 9.842, 14.377], [0.485, 1.046, 17.001], [1.875, 0.516, 13.811]]}, "run_times": ["melt and quench of 2 cells with the learned potential PET-MAD, 64 runs (167 atoms): 2,597 to 5,814 s each on 4 vCPUs (AMD EPYC, Intel Xeon).", "r²SCAN relaxation in VASP, 128 runs (167 atoms): 1,083 to 16,173 s each on 16 vCPUs (AMD EPYC, Intel Xeon).", "HSE06 single point in VASP, 4 runs (167 atoms): 1,856 to 2,210 s each on 16 vCPUs (AMD EPYC, Intel Xeon)."]}